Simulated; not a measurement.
{"series": "Guests making the same hops into vacancies of amorphous W₂N, in which only the guest changes", "guest": "Pd", "host": "amorphous W₂N", "what": "One Pd atom on a site of W, hopping into a vacancy of that site's element beside it. A real glass needn't diffuse by vacancies, which can close up, above all when it's warm.", "method": "Plane-wave PAW DFT in our DFT code, in neutral cells at the host's own lattice, with a Gaussian smearing of 0.1 eV and no vibrational terms. r²SCAN relaxed the atoms to about 0.025 eV/Å, and ran climbing-image elastic bands to 0.06, at the one k-point (¼, ¼, ¼) and without the program's default test that a top has only one unstable direction. Its energies are single points with a search for lower electronic states, on a shifted 2×2×2 mesh, with a smooth cutoff centred on 510 eV, and are extrapolated to no smearing. PBEsol and RPBE have the same structures, scaled to the host's volume in that functional, with no relaxation or search of their own, so a very low barrier can come out negative. They start from r²SCAN's state, or for a foreign guest from V to Ni afresh, with a moment on it.", "search": "The learned potential PET-MAD-S 1.6 tried 24 random vacancies, each with up to three of its nearest like atoms. 23 stayed open at both ends of a hop with a barrier, and each took its easiest such hop. r²SCAN ran 12 of them for the host's own atom, and these are among those that it confirmed. So they aren't a fair sample of all its sites, and probably favour that atom over a guest. A guest starts from that atom's band. The potential also relaxed three bowed paths for it, and r²SCAN ran the lowest that went another way, if that was about as low. Other neighbours' hops, and the vacancy's way back round the guest, weren't tried.", "definitions": "The substitution energy is that of exchanging a host atom for the guest, with both elements as reservoirs. It and the binding count from any lower state to which the host relaxed once its atom was put back (host_settled_by_eV). A vacancy's formation energy is against its own element too. The binding is positive where the guest makes the vacancy cheaper to form. The barrier is the path's top over its start. The activation over the host's own atom is the guest's barrier, less that atom's on the same hop and less the binding. An element's reference is its crystal, relaxed in each functional: face-centred cubic Pd (μB an atom: 0.4 in r²SCAN, 0.2 in PBEsol, 0.4 in RPBE, though the real metal is no magnet); body-centred cubic W. A rate is (kT/h) exp(−barrier/kT), with that prefactor assumed, for a guest that is already at the start. It ignores the hop back, and so is no rate of diffusion. Neighbours lie within 0.45 Å of the sum of the two covalent radii. Charges and volumes are Bader's, and are null where the program warned of unstable basins at or beside the guest, and for Be, whose charges proved erratic. Moments are Hirshfeld's, and in a host that is otherwise no magnet a small one on the cell alone may be an artefact. atoms_near lists those within 3.6 Å of the guest, by their x, y and z from it in Å. band is at the one k-point, and gives each image's distance of the guest from its start in Å, and its energy in eV. Of the other bands, an unfinished one was usually stopped as too high, so its top is no saddle, and one to no well ends under 0.05 eV below its top. band's_warnings are the program's own codes. estimated_change_at_a_relaxed_volume_eV comes from the pressures and the bulk modulus, and isn't included in any value.", "lab_check": "This sort of host hasn't been checked. In metallic glasses, changes between guests in the main method's mean activation over the host's own atom missed those in measured activation energies of diffusion by 105% of their size.", "known_errors": "Sites differ, and one guest's barriers in one host scatter by a median 60% of their mean. A missed path leaves a barrier too high. Twice as many bowed paths from another seed moved 48 barriers by a mean of 0.000 eV (0.0% of their mean size). Going from the one k-point to the mesh moved 1309 barriers of voids and vacancies by a mean of 0.05 eV (5% of their mean size), and a 3×3×3 mesh then moved 16 voids' barriers by a mean of 0.02 eV (1% of their mean size). VASP's r²SCAN, on the same structures, differed from 23 barriers by a mean of 0.005 eV (0.5% of their mean size). The test of a top's order left 13 voids' barriers unchanged, 12 of them in metallic glasses. Three more, in trial cells of nitrides, gave no comparison, as the repeat found a lower start. No larger cell was tried.", "the_host": {"cells": "3 periodic cells with no surface, chosen from four or five for a low energy and no strong Bragg peak, though so small a cell can be partly ordered or demixed. Learned potentials quenched them from the melt (PET-MAD-S 1.6 at about 300 K/ps), with springs to keep hot anions from pairing. The learned PET-MAD-S 1.6 annealed each briefly and kept whichever of 520 or more local disturbances, swaps of unlike atoms among them, lowered it, and r²SCAN relaxed it to about zero stress. Such a glass can still settle further, and a deposited film can be more porous, less pure or crystalline.", "atoms_in_a_cell": {"N": 36, "W": 72}, "in_r²SCAN_without_spin": {"density_g_cm3": 16.05, "one_cell's_rough_bulk_modulus_GPa": 280, "states_at_the_Fermi_level_per_eV_and_atom": 0.44, "mean_Bader_charges_e": {"N": -1.51, "W": 0.76}}}, "over_the_hops": {"on_W_sites": {"substitution_energy_eV": {"count": 4, "mean": {"r²SCAN": 0.02, "PBEsol": -0.03, "RPBE": 0.0}, "r²SCAN's_range": [-0.3, 0.27], "r²SCAN's_standard_error": 0.13, "methods'_agreement_beyond_0.05_eV": {"on_each_member's_sign": {"agree": 3, "disagree": 0, "too_close_to_tell": 1}, "on_each_pair's_order": {"agree": 6, "disagree": 0}}}, "binding_to_the_vacancy_eV": {"count": 4, "mean": {"r²SCAN": 0.01, "PBEsol": 0.0, "RPBE": 0.05}, "r²SCAN's_range": [-0.21, 0.14], "r²SCAN's_standard_error": 0.08, "methods'_agreement_beyond_0.05_eV": {"on_each_member's_sign": {"agree": 3, "disagree": 0, "too_close_to_tell": 1}, "on_each_pair's_order": {"agree": 4, "disagree": 0, "too_close_to_tell": 2}}}, "barrier_eV": {"count": 4, "mean": {"r²SCAN": 0.98, "PBEsol": 0.98, "RPBE": 0.98}, "r²SCAN's_range": [0.49], "r²SCAN's_standard_error": 0.27, "methods'_agreement_beyond_0.05_eV": {"on_each_member's_sign": {"agree": 4, "disagree": 0}, "on_each_pair's_order": {"agree": 6, "disagree": 0}}}, "activation_over_the_host's_own_atom_eV": {"count": 4, "mean": {"r²SCAN": -0.71, "PBEsol": -0.6, "RPBE": -0.66}, "r²SCAN's_range": [0.23], "r²SCAN's_standard_error": 0.32, "methods'_agreement_beyond_0.05_eV": {"on_each_member's_sign": {"agree": 4, "disagree": 0}, "on_each_pair's_order": {"agree": 5, "disagree": 0, "too_close_to_tell": 1}}}}}, "hops": [{"hop": 1, "cell": 1, "between_sites_of": "W", "barrier_eV": {"r²SCAN": 0.49, "PBEsol": 0.44, "RPBE": 0.44}, "end_over_start_eV": {"r²SCAN": 0.18, "PBEsol": 0.16}, "substitution_energy_eV": {"r²SCAN": -0.08, "PBEsol": -0.17, "RPBE": -0.1}, "binding_to_the_vacancy_eV": {"r²SCAN": 0.02, "PBEsol": -0.04, "RPBE": 0.05}, "activation_over_the_host's_own_atom_eV": {"r²SCAN": -0.81, "PBEsol": -0.67, "RPBE": -0.84}, "barrier_of_the_host's_own_atom_eV": {"r²SCAN": 1.27, "RPBE": 1.23}, "vacancy's_formation_energy_with_no_guest_eV": {"r²SCAN": 0.19, "PBEsol": 0.34, "RPBE": 0.08}, "log10_of_the_hop's_rate_per_s": {"100 °C": {"r²SCAN": 6.3, "PBEsol": 6.9, "RPBE": 6.9, "spread": 0.6}, "400 °C": {"r²SCAN": 9.5, "PBEsol": 9.8, "RPBE": 9.8, "spread": 0.3}}, "in_r²SCAN": {"with_no_vacancy": {"distance_from_the_site_Å": 0.6, "neighbours": {"N": {"count": 1, "shortest_Å": 2.43, "mean_Å": 2.43}, "W": {"count": 10, "shortest_Å": 2.57, "mean_Å": 2.8}}, "charge_e": -0.7, "volume_Å³": 15.4, "moment_μB": 0.0}, "at_the_start": {"neighbours": {"N": {"count": 1, "shortest_Å": 2.38, "mean_Å": 2.38}, "W": {"count": 10, "shortest_Å": 2.55, "mean_Å": 2.92}}, "charge_e": -0.49, "volume_Å³": 17.1, "moment_μB": 0.0, "atoms_near": "N -0.80 1.25 1.86; W 0.66 -1.64 -1.84; W 0.03 -0.53 2.55; N -0.85 -0.38 -2.49; W 2.41 0.92 -0.83; W -2.03 1.11 -1.46; W 1.03 2.20 1.40; W 0.34 2.68 -1.09; W 1.31 -2.46 1.07; W 2.75 -0.31 1.50; N -1.92 -1.30 2.34; W -2.76 0.48 1.90; W -1.61 2.89 0.81; W 0.76 0.74 -3.41"}, "at_the_top": {"neighbours": {"N": {"count": 1, "shortest_Å": 2.45, "mean_Å": 2.45}, "W": {"count": 8, "shortest_Å": 2.56, "mean_Å": 2.86}}, "charge_e": -0.45, "volume_Å³": 18.0, "moment_μB": 0.0, "atoms_near": "N -0.13 0.23 -2.44; W 1.41 -1.04 -1.86; W 0.84 0.21 2.45; W -1.40 1.78 -1.42; N -0.09 1.95 1.87; N -1.11 -0.65 2.44; W 2.06 -1.78 1.08; W -1.63 -1.18 -2.13; W -2.01 1.11 1.90; W 0.13 -2.97 -0.68; W 2.86 1.26 -0.64; N -1.90 -2.58 -0.75; W 1.75 2.80 1.39"}, "moving_most_across_the_top": "the guest", "at_the_end": {"neighbours": {"N": {"count": 2, "shortest_Å": 2.18, "mean_Å": 2.33}, "W": {"count": 8, "shortest_Å": 2.68, "mean_Å": 2.85}}, "charge_e": -0.42, "volume_Å³": 18.5, "moment_μB": 0.0}, "jump_Å": 1.87, "neighbours_left_behind": 6, "other_atoms_that_moved_over_1_Å": [], "band": [[0.0, 0.0], [0.2, 0.09], [0.7, 0.41], [0.9, 0.46], [1.1, 0.42], [1.6, 0.21], [1.9, 0.19]], "moved_with_spin": false, "rise_in_the_cell's_pressure_from_start_to_top_GPa": -0.21, "estimated_change_at_a_relaxed_volume_eV": {"barrier": -0.01}}}, {"hop": 2, "cell": 1, "between_sites_of": "W", "doubts": ["Some of these results are doubtful; see the notes after them."], "barrier_eV": {"r²SCAN": 0.76, "PBEsol": 0.68, "RPBE": 0.66}, "end_over_start_eV": {"r²SCAN": 0.71, "PBEsol": 0.61, "RPBE": 0.61}, "substitution_energy_eV": {"r²SCAN": 0.18, "PBEsol": 0.04, "RPBE": 0.14}, "binding_to_the_vacancy_eV": {"r²SCAN": 0.09, "PBEsol": 0.06, "RPBE": 0.1}, "activation_over_the_host's_own_atom_eV": {"r²SCAN": -1.11, "PBEsol": -0.98, "RPBE": -1.06}, "barrier_of_the_host's_own_atom_eV": {"r²SCAN": 1.78, "PBEsol": 1.6, "RPBE": 1.62}, "vacancy's_formation_energy_with_no_guest_eV": {"r²SCAN": 1.09, "PBEsol": 1.42, "RPBE": 1.06}, "log10_of_the_hop's_rate_per_s": {"100 °C": {"r²SCAN": 2.6, "PBEsol": 3.7, "RPBE": 4.0, "spread": 1.4}, "400 °C": {"r²SCAN": 7.4, "PBEsol": 8.0, "RPBE": 8.2, "spread": 0.8}}, "in_r²SCAN": {"with_no_vacancy": {"distance_from_the_site_Å": 0.2, "neighbours": {"W": {"count": 12, "shortest_Å": 2.61, "mean_Å": 2.9}}, "charge_e": -0.84, "volume_Å³": 16.9, "moment_μB": 0.0}, "at_the_start": {"neighbours": {"W": {"count": 11, "shortest_Å": 2.55, "mean_Å": 2.91}}, "charge_e": -0.77, "volume_Å³": 18.4, "moment_μB": 0.0}, "at_the_top": {"neighbours": {"W": {"count": 10, "shortest_Å": 2.54, "mean_Å": 2.97}}, "charge_e": -0.59, "volume_Å³": 18.4, "moment_μB": 0.0, "atoms_near": "W -0.10 1.19 2.24; W 0.66 -1.20 -2.21; W 2.21 0.92 -1.39; W -1.57 -2.31 -0.32; W -0.63 -1.72 2.17; W -2.62 0.37 1.38; N -3.01 -0.13 -0.59; N -1.36 2.44 -1.28; W -2.11 -0.63 -2.26; W 1.07 -3.03 0.03; W -1.40 3.00 0.66; W 1.60 2.92 0.73; N -2.57 -1.77 1.43; W 3.25 -1.34 -0.08; W -0.95 1.49 -3.06"}, "moving_most_across_the_top": "the guest", "at_the_end": {"neighbours": {"W": {"count": 10, "shortest_Å": 2.56, "mean_Å": 2.94}}, "charge_e": -0.55, "volume_Å³": 18.0, "moment_μB": 0.0}, "jump_Å": 2.1, "neighbours_left_behind": 6, "other_atoms_that_moved_over_1_Å": [], "band": [[0.0, 0.0], [0.3, 0.07], [0.7, 0.19], [1.0, 0.38], [1.5, 0.73], [1.8, 0.78], [2.1, 0.72]], "moved_with_spin": false, "rise_in_the_cell's_pressure_from_start_to_top_GPa": -0.14, "estimated_change_at_a_relaxed_volume_eV": {"barrier": -0.01}}, "notes_on_the_results": {"doubts": ["The end lies under 0.05 eV below the top, on the band or in the single points, so the guest may fall straight back."]}}, {"hop": 3, "cell": 2, "between_sites_of": "W", "doubts": ["Some of these results are doubtful; see the notes after them."], "barrier_eV": {"PBEsol": 1.84, "RPBE": 1.76}, "end_over_start_eV": {"PBEsol": 1.84, "RPBE": 1.76}, "substitution_energy_eV": {"r²SCAN": 0.27, "PBEsol": 0.28, "RPBE": 0.21}, "binding_to_the_vacancy_eV": {"r²SCAN": 0.14, "PBEsol": 0.12, "RPBE": 0.13}, "activation_over_the_host's_own_atom_eV": {"PBEsol": -1.07, "RPBE": -1.02}, "barrier_of_the_host's_own_atom_eV": {"r²SCAN": 2.74, "PBEsol": 2.79, "RPBE": 2.66}, "vacancy's_formation_energy_with_no_guest_eV": {"PBEsol": 0.62, "RPBE": 0.01}, "log10_of_the_hop's_rate_per_s": {"100 °C": {"r²SCAN": -10.5, "PBEsol": -12.0, "RPBE": -10.9, "spread": 1.5}, "400 °C": {"r²SCAN": 0.2, "PBEsol": -0.6, "RPBE": -0.1, "spread": 0.8}}, "in_r²SCAN": {"with_no_vacancy": {"distance_from_the_site_Å": 0.3, "neighbours": {"N": {"count": 1, "shortest_Å": 2.18, "mean_Å": 2.18}, "W": {"count": 12, "shortest_Å": 2.7, "mean_Å": 2.98}}, "charge_e": -0.53, "volume_Å³": 17.0, "moment_μB": 0.0}, "at_the_start": {"neighbours": {"N": {"count": 1, "shortest_Å": 2.18, "mean_Å": 2.18}, "W": {"count": 9, "shortest_Å": 2.73, "mean_Å": 2.89}}, "charge_e": -0.49, "volume_Å³": 17.9, "moment_μB": 0.0}, "at_the_top": {"neighbours": {"N": {"count": 4, "shortest_Å": 2.28, "mean_Å": 2.41}, "W": {"count": 6, "shortest_Å": 2.64, "mean_Å": 2.86}}, "charge_e": -0.03, "volume_Å³": 16.9, "moment_μB": 0.0, "atoms_near": "N 1.16 1.28 -1.49; N -2.31 0.27 0.65; N -0.96 -2.13 0.80; N -0.07 -1.58 -1.90; W -0.75 1.49 2.04; W -0.29 -1.16 2.39; W 1.62 -0.46 -2.15; W 0.80 -2.66 -0.53; W 0.30 2.76 -0.58; N -1.36 2.66 0.48; N -2.09 0.90 -2.13; N 1.53 -0.49 2.69; W -0.38 1.55 -3.05; W -3.00 -1.65 0.83"}, "moving_most_across_the_top": "the guest", "at_the_end": {"neighbours": {"N": {"count": 4, "shortest_Å": 2.28, "mean_Å": 2.41}, "W": {"count": 6, "shortest_Å": 2.64, "mean_Å": 2.86}}, "charge_e": -0.03, "volume_Å³": 16.9, "moment_μB": 0.0}, "jump_Å": 2.06, "neighbours_left_behind": 6, "other_atoms_that_moved_over_1_Å": [], "band": [[0.0, 0.0], [0.0, 0.0], [0.1, 0.14], [0.3, 0.22], [0.6, 0.49], [0.8, 0.72], [1.1, 1.06], [1.3, 1.28], [1.6, 1.63], [1.9, 1.76], [2.1, 1.76]], "band's_warnings": ["barrier_unreliable"], "moved_with_spin": false, "rise_in_the_cell's_pressure_from_start_to_top_GPa": 0.08, "estimated_change_at_a_relaxed_volume_eV": {"barrier": 0.0}}, "notes_on_the_results": {"doubts": ["The end lies under 0.05 eV below the top, on the band or in the single points, so the guest may fall straight back."]}}, {"hop": 4, "cell": 3, "between_sites_of": "W", "barrier_eV": {"r²SCAN": 0.95, "PBEsol": 0.96, "RPBE": 1.06}, "end_over_start_eV": {"r²SCAN": 0.7, "PBEsol": 0.72, "RPBE": 0.8}, "substitution_energy_eV": {"r²SCAN": -0.3, "PBEsol": -0.28, "RPBE": -0.26}, "binding_to_the_vacancy_eV": {"r²SCAN": -0.21, "PBEsol": -0.15, "RPBE": -0.1}, "activation_over_the_host's_own_atom_eV": {"r²SCAN": 0.23, "PBEsol": 0.33, "RPBE": 0.27}, "barrier_of_the_host's_own_atom_eV": {"r²SCAN": 0.93, "PBEsol": 0.78, "RPBE": 0.89}, "vacancy's_formation_energy_with_no_guest_eV": {"PBEsol": 1.9, "RPBE": 1.42}, "log10_of_the_hop's_rate_per_s": {"100 °C": {"r²SCAN": 0.0, "PBEsol": 0.0, "RPBE": -1.4, "spread": 1.4}, "400 °C": {"r²SCAN": 6.0, "PBEsol": 6.0, "RPBE": 5.2, "spread": 0.8}}, "in_r²SCAN": {"with_no_vacancy": {"distance_from_the_site_Å": 0.1, "neighbours": {"W": {"count": 11, "shortest_Å": 2.63, "mean_Å": 2.87}}, "charge_e": -0.8, "volume_Å³": 17.4, "moment_μB": 0.0}, "at_the_start": {"neighbours": {"W": {"count": 9, "shortest_Å": 2.66, "mean_Å": 2.84}}, "charge_e": -0.81, "volume_Å³": 19.3, "moment_μB": 0.0, "atoms_near": "W -0.67 -2.56 -0.27; W 1.63 2.13 -0.05; W 1.77 -1.78 0.98; W -1.32 1.84 1.55; W -1.90 -0.97 1.74; W 0.31 1.40 -2.39; W -0.86 -1.00 -2.54; W 2.67 -0.10 -1.28; N 0.03 3.00 -1.14; W -0.15 0.12 3.38; N -2.74 2.15 -0.82"}, "at_the_top": {"neighbours": {"N": {"count": 1, "shortest_Å": 2.13, "mean_Å": 2.13}, "W": {"count": 8, "shortest_Å": 2.67, "mean_Å": 2.93}}, "charge_e": -0.32, "volume_Å³": 17.4, "moment_μB": 0.0, "atoms_near": "N -1.21 1.67 -0.50; W 0.45 -1.39 -2.23; W -0.43 -1.31 2.29; N -2.55 -0.69 -0.55; W 0.10 1.50 2.28; W 1.61 1.09 -1.95; W 0.82 -2.71 0.25; N 1.45 2.62 -0.63; W -1.92 -2.52 0.13; W -2.84 -0.28 1.49; W 2.93 1.64 0.46; W -2.32 2.34 1.06; W -2.99 1.16 -1.33; N -0.98 -0.80 -3.26; N -0.03 1.66 -3.14; W -0.49 3.12 -1.63"}, "moving_most_across_the_top": "N, 5.7 Å from the guest", "at_the_end": {"neighbours": {"N": {"count": 1, "shortest_Å": 2.14, "mean_Å": 2.14}, "W": {"count": 8, "shortest_Å": 2.66, "mean_Å": 2.93}}, "charge_e": -0.35, "volume_Å³": 17.9, "moment_μB": 0.0}, "jump_Å": 1.64, "neighbours_left_behind": 4, "other_atoms_that_moved_over_1_Å": [], "band": [[0.0, 0.0], [0.2, 0.03], [0.2, 0.02], [0.0, 0.01], [0.1, 0.17], [0.1, 0.2], [0.1, 0.21], [0.6, 0.39], [1.2, 0.78], [1.6, 0.89], [1.6, 0.69]], "band's_warnings": ["neb_end_point"], "moved_with_spin": false, "rise_in_the_cell's_pressure_from_start_to_top_GPa": -0.69, "estimated_change_at_a_relaxed_volume_eV": {"barrier": -0.02}}}], "run_times": ["r²SCAN relaxations and elastic bands in our DFT code, for a hop into a vacancy, 6 runs (107 atoms): 22 to 108 s each on one H200.", "searches for lower electronic states, and single points in r²SCAN, PBEsol and RPBE, in our DFT code, 11 runs (107 to 108 atoms): 32 to 106 s each on one H200.", "a search for paths on the learned potential PET-MAD-S 1.6, 4 runs (107 atoms): 118 to 734 s each on 4 vCPUs (AMD EPYC).", "r²SCAN relaxations in our DFT code, of a guest on the host's site, 4 runs (108 atoms): 177 to 296 s each on 8 vCPUs (AMD EPYC, Intel Xeon).", "searches for lower electronic states, and single points in r²SCAN, PBEsol and RPBE, in our DFT code, 4 runs (108 atoms): 640 to 984 s each on 16 vCPUs (AMD EPYC, Intel Xeon).", "r²SCAN relaxations and elastic bands in our DFT code, for a hop into a vacancy, 2 runs (107 atoms): 470 to 855 s each on 16 vCPUs (AMD EPYC).", "r²SCAN relaxation of an element's crystal in our DFT code, 2 runs (1 atoms): 9 s each on 8 vCPUs (AMD EPYC).", "PBEsol relaxation of an element's crystal in our DFT code, 2 runs (1 atoms): 7 to 9 s each on 8 vCPUs (AMD EPYC).", "RPBE relaxation of an element's crystal in our DFT code, 2 runs (1 atoms): 8 s each on 8 vCPUs (AMD EPYC)."]}